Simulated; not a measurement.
{"title": "Selective deposition: binding and first reactions of aniline on GaN(0001), with OH on three in four of the top Ga atoms and H₂O on the rest", "notation": "A star marks what is bound to the surface.", "series": [{"series": "Selective deposition: aniline on each surface", "what_changes": "the surface"}, {"series": "Selective deposition: each inhibitor on GaN(0001), with OH on three in four of the top Ga atoms and H₂O on the rest", "what_changes": "the inhibitor"}], "method": {"slab": "The slab was cut from the bulk crystal, with 4 bilayers, and H on three in four of the back's N atoms, which fills its bands. The lowest 2 bilayers and those H are held. The top's arrangement is the lowest in DFT of several that annealing with the learned potential PET-MAD-S proposed. For this record DFT relaxed all but the 57 held atoms of the slab's 132 (Ga₄₈N₄₈H₂₄O₁₂), in a periodic cell of 11.01 by 11.01 Å at 120° (1.05 nm²) that is 32.5 Å high.", "dft": "Plane-wave PAW DFT, with a cutoff of 540 eV (around which the plane waves fade out), a 2×2 mesh of k-points shifted from Γ by 0.5 and 0.5 of a step, Gaussian smearing of 0.01 eV and a dipole correction. Each gas is one molecule in a box, at the same cutoff. Structures were converged on r²SCAN+rVV10's own forces, to 0.03 eV/Å unless a doubt says otherwise, by our optimiser, in which a learned potential only chooses the next point. Each energy is then a single point with a search for lower electronic states, magnetic ones included. The values in HSE06-D3(BJ), optB88-vdW, rev-vdW-DF2 and ωB97M-V are such single points on r²SCAN+rVV10's structures, and not those methods' own minima or saddles. The values on a finer k-mesh are single points on the same structures.", "search_for_poses": "Poses of the whole molecule were proposed by the learned potential PET-MAD-S 1.6.0 and another learned potential, from 240 starts and by brief heating. DFT relaxed 6 of the lowest. The bound state is the lowest that stayed whole, of those and of the reactions' own starts, and a lower one may exist.", "search_for_reactions": "The sorts of reaction were chosen by rule, from the molecule's groups and the face's sites. Each was searched with the potential PET-MAD (PET-MAD-S 1.6, learned from r²SCAN without spin), with D3(BJ) added, from many docked starts at a few sites of each kind and from the lowest poses, by climbing from half-made bonds and by driving them. A second search with a learned potential proposed further paths. DFT followed the likeliest paths of the likeliest sorts, going by their tops and by how firmly their products are held. A product is its own path's, and a lower one may lie at another site. A saddle has a negative curvature in DFT, and was followed down on both sides. No barrier was searched for between the gas, the bound state and a path's own start, unless its outcome or doubts say so. A lower path, or another reaction altogether, may exist.", "warnings": "The optimiser's points go through the program's interface for dynamics, which can warn of a trajectory's energy whenever the search jumps to an unrelated structure. A real change of electronic state at a given structure shows against its single point, and is then listed as a doubt.", "states": "All of these are r²SCAN+rVV10's, unless a key names another method. An atom's number is its place in the cell, and a bonded neighbour is any atom within about 1.3 times the sum of the covalent radii, which at a saddle can be a mere contact. Energies count from the surface before the step, with any arriving gas far away. An imaginary wavenumber is from DFT's curvature along a direction that the optimiser's model gave, so its size is a lower limit. A slab's gap and edges are those of the whole thin slab at its k-points, surface states and underside included, so they aren't the material's own. Those points omit Γ, so they can overstate even the slab's gap, and serve only to compare states. Where a molecule has no bound empty level, its LUMO is a state of its box. The dipole is the whole cell's, and is positive where its positive end is on top. Lists of vibrations hold the other atoms still, and so can give a smaller imaginary one. Positions are those of the molecule and the atoms that hold it, with the vacuum along +z."}, "known_errors": ["This method's transition states missed our check against measurements: r²SCAN+rVV10 put 18 of 19, mostly of small molecules on silicon and metals, lower against the gas than experiments do, and was off by 0.38 eV on average (76% of their mean size, or 3.7 decades in a rate at 250 °C), and rev-vdW-DF2 by 0.30 eV (59%). A second check judged r²SCAN+rVV10's mean errors by pass marks that we fixed beforehand. Its measurements are mostly of small molecules, and its desorptions mostly of weakly bound ones, near 200 K. The 55 free-energy barriers to desorption from metals were 22% off, mostly too high, which passes, but is no better than guessing one value for all (rev-vdW-DF2 was 30% off, mostly too low, and misses). Without Au and Ag r²SCAN+rVV10's error is 32%, which would miss. The 31 on bare oxides and graphite were 18% off, which passes (rev-vdW-DF2 was 29% off, and misses). The 20 prefactors of desorption were 1.5 decades off, mostly too high, which only just passes, but is no better than guessing one value for all. The 16 free-energy barriers to a first reaction on metals were 26% off, mostly too low, which misses (rev-vdW-DF2 was 26% off, mostly too low, and misses). The 14 free-energy barriers to a layer's decomposition on metals were 51% off, mostly too high, which misses, and is no better than guessing one value for all (rev-vdW-DF2 was 50% off, and misses). The worst was four times too high, in a perfect layer that left its fragments no free site, and 3 more layers gave no value. The 10 chances that a precursor reacts at a collision were 4.2 decades off, too high in 8, which misses, and is no better than guessing one value for all (rev-vdW-DF2 was 4.0 decades off, too high in 8, and misses). About half of those references are our estimates from the dose that saturates a face, whereas the calculation is for its best site. The 12 chances that H₂ or CH₄ reacts at a collision with a metal were 1.6 decades off, too high in 12, which passes (rev-vdW-DF2 was 1.0 decades off, too high in 10, and passes). The 43 full layers' densities were 27% off, which misses. On metals the outcome was right for 42 of 43 molecules that react on heating, and 18 of 27 that leave whole, which misses. Another 5 of its slowest cases hadn't ended. No rate was checked for a precursor of Mo, Ru or Hf, on a native oxide, or for any precursor on a layer.", "In r²SCAN+rVV10, 39 bound states moved by 0.02 eV on average (1% of the binding), and by 0.2 eV at most. The tops of 34 fastest reactions moved by 0.11 eV (11% of the barrier): four were lower by 0.1 to 0.5 eV, and three were higher, the worst by 0.8 and 1.2 eV. Once a slower reaction's top fell by 0.5 eV, which made it the fastest. Both searches share their potentials and their rules for sites, so they can miss the same path.", "Outside the rates, energies are electronic ones, extrapolated to no smearing, with no zero-point, thermal or entropy terms and no spin–orbit coupling. They hold for this slab and coverage, and the slab's size wasn't varied for this case.", "The face is one ideal slab, without steps, defects or impurities other than any that its description names, and it carries one such molecule in each cell.", "These are calculated steps on ideal slabs, and no forecast of whether or where a film grows, even where the methods agree. A rule that we built on such steps called 22 of 50 published cases of selective deposition rightly (44%), where always saying “no selectivity” gets 25.", "The GaN slab isn't in its lowest form. The values here count from the slab as it was prepared, unless they say otherwise."], "doubts": ["The slab is undoped, so the field of the crystal's spontaneous polarisation isn't screened by carriers."], "binding": {"value": {"quantity": "adsorption energy, which is negative where it binds. With its sign turned it's the barrier to desorption, if none lies in the way of adsorption", "eV": {"r²SCAN+rVV10": -0.75, "HSE06-D3(BJ)": -0.77, "optB88-vdW": -0.83, "rev-vdW-DF2": -0.67, "ωB97M-V": -0.72, "r²SCAN+rVV10 on a finer k-mesh": -0.75}, "agreement": "The slab's 5 methods with dispersion agree on the sign, and span 0.16 eV, or 21% of r²SCAN+rVV10's value."}, "relaxed_poses_above_the_lowest_in_r²SCAN+rVV10_eV": "0.00, 0.01, 0.04, 0.05, 0.07, 0.10. These are the relaxations' own energies, before any search for a lower magnetic state.", "held_by": "1 hydrogen bond between its N and the face's H and 1 hydrogen bond between its H and the face's O", "shortest_distances_Å": {"its N to the face's H": 1.82, "its H to the face's O": 2.1}, "states": {"the surface alone": {"bonded_neighbours_Å": {"O117": "H118 0.97, Ga90 1.85", "H128": "O127 0.96"}, "bader_charges_e": {"O117": -1.26, "H128": 0.58}, "gap_eV": {"r²SCAN+rVV10": 3.03, "HSE06-D3(BJ)": 3.76}, "band_edges_from_the_vacuum_eV": {"r²SCAN+rVV10": {"highest_filled": -6.6, "lowest_empty": -3.56}, "HSE06-D3(BJ)": {"highest_filled": -7.2, "lowest_empty": -3.44}}, "dipole_e_Å": -1.27}, "the free molecule": {"bonded_neighbours_Å": {"N133": "H140 1.01, H141 1.01, C134 1.39", "H141": "N133 1.01"}, "bader_charges_e": {"N133": -1.15, "H141": 0.39}, "homo_lumo_gap_eV": {"r²SCAN+rVV10": 4.29, "HSE06-D3(BJ)": 5.05}}, "the bound molecule": {"bonded_neighbours_Å": {"O117": "H118 0.97, Ga90 1.86", "H128": "O127 0.99", "N133": "H140 1.01, H141 1.01, C134 1.40", "H141": "N133 1.01"}, "bader_charges_e": {"O117": -1.27, "H128": 0.61, "N133": -1.17, "H141": 0.44, "sum over the atoms from the gas": 0.06}, "gap_eV": {"r²SCAN+rVV10": 2.35, "HSE06-D3(BJ)": 2.94}, "dipole_e_Å": -1.07}}, "vibrations": {"method": "r²SCAN+rVV10, harmonic, with imaginary wavenumbers written as negative", "moving_atoms": "C6H9NO", "zero_point_energy_less_the_reactants_eV": 0.05, "wavenumbers_per_cm": [3620, 3596, 3460, 3188, 3179, 3174, 3168, 3157, 3144, 1645, 1637, 1612, 1526, 1492, 1373, 1360, 1284, 1196, 1178, 1155, 1094, 1060, 1049, 1040, 1016, 994, 976, 901, 854, 839, 832, 776, 717, 705, 653, 632, 540, 526, 509, 438, 420, 368, 252, 241, 222, 138, 89, 81, 39, 35, 26]}, "positions_Å": "Ga90 4.55 1.58 15.40; O117 4.14 1.57 17.21; H118 4.14 0.63 17.49; O127 7.74 3.43 17.20; H128 7.08 3.10 17.85; N133 6.03 2.61 19.26; C134 6.66 1.48 19.80; C135 7.97 1.58 20.29; C136 8.65 0.45 20.72; C137 8.05 -0.81 20.65; C138 6.75 -0.91 20.17; C139 6.05 0.22 19.76; H140 6.05 3.43 19.85; H141 5.12 2.43 18.86; H142 8.45 2.55 20.31; H143 9.66 0.54 21.09; H144 8.59 -1.69 20.96; H145 6.26 -1.88 20.12; H146 5.04 0.13 19.40"}, "reactions": [{"sort": "condensation of its N–H with the face's O–H group", "equation": "OH* + aniline → NHPh* + H₂O", "reacting_bonds": {"where_the_path's_search_began": "in place of an OH bonded to one Ga", "bonds_to_form": ["H141–O125", "Ga93–N133"], "bonds_to_break": ["N133–H141"], "bonds_free_to_break_or_stay": ["Ga93–O125"]}, "outcome": "One saddle was found on the path. At the path's start a proton had already moved. Driven back in DFT, that crossed a saddle at about -0.48 eV in r²SCAN+rVV10, which isn't clearly above the rest of the path.", "doubts": ["Some of these results are doubtful; see the notes after them."], "values": [{"quantity": "barrier, from the bound molecule to the highest saddle", "eV": {"r²SCAN+rVV10": 1.09, "HSE06-D3(BJ)": 1.11, "optB88-vdW": 1.27, "rev-vdW-DF2": 1.19, "ωB97M-V": 1.27, "r²SCAN+rVV10 on a finer k-mesh": 1.09}, "agreement": "The slab's 5 methods with dispersion span 0.18 eV, or 17% of r²SCAN+rVV10's value."}, {"quantity": "energy of the highest saddle, from the reactants apart", "eV": {"r²SCAN+rVV10": 0.35, "HSE06-D3(BJ)": 0.34, "optB88-vdW": 0.44, "rev-vdW-DF2": 0.52, "ωB97M-V": 0.54, "r²SCAN+rVV10 on a finer k-mesh": 0.35}, "agreement": "The slab's 5 methods with dispersion agree on the sign, and span 0.20 eV, or 57% of r²SCAN+rVV10's value."}, {"quantity": "reaction energy with all the products on the surface, from the reactants apart", "eV": {"r²SCAN+rVV10": -0.29, "HSE06-D3(BJ)": -0.39, "optB88-vdW": -0.3, "rev-vdW-DF2": -0.18, "ωB97M-V": -0.23, "r²SCAN+rVV10 on a finer k-mesh": -0.29}, "agreement": "The slab's 5 methods with dispersion agree on the sign, and span 0.21 eV, or 72% of r²SCAN+rVV10's value."}, {"quantity": "reaction energy with the by-product in the gas, from the reactants apart", "eV": {"r²SCAN+rVV10": 0.49, "HSE06-D3(BJ)": 0.34, "optB88-vdW": 0.44, "rev-vdW-DF2": 0.52, "ωB97M-V": 0.48, "r²SCAN+rVV10 on a finer k-mesh": 0.49}, "agreement": "The slab's 5 methods with dispersion agree on the sign, and span 0.18 eV, or 37% of r²SCAN+rVV10's value."}, {"quantity": "desorption energy of the by-product, which includes the surface's relaxation afterwards, with no barrier searched for", "eV": {"r²SCAN+rVV10": 0.79, "HSE06-D3(BJ)": 0.73, "optB88-vdW": 0.74, "rev-vdW-DF2": 0.71, "ωB97M-V": 0.7, "r²SCAN+rVV10 on a finer k-mesh": 0.79}, "agreement": "The slab's 5 methods with dispersion agree on the sign, and span 0.09 eV, or 11% of r²SCAN+rVV10's value."}], "states": [{"state": "the path's start", "is": "a minimum", "energy_eV": -0.67, "lengths_Å": {"H141–O125": 2.0, "Ga93–N133": 4.25, "N133–H141": 1.02, "Ga93–O125": 1.83}, "bonded_neighbours_Å": {"Ga93": "O125 1.83, N77 1.95, N80 1.96, N81 1.97", "O125": "H126 0.98, Ga93 1.83", "N133": "H140 1.01, H141 1.02, C134 1.37", "H141": "N133 1.02"}, "bader_charges_e": {"Ga93": 1.74, "O125": -1.28, "N133": -1.19, "H141": 0.44, "sum over the atoms from the gas": 0.03}, "gap_eV": {"r²SCAN+rVV10": 1.48, "HSE06-D3(BJ)": 2.05}, "dipole_e_Å": -1.49, "other_bonds_since_the_reactants": "O111–H123 and O129–H130 formed, and O120–H130 and O122–H123 parted"}, {"state": "the saddle", "is": "a saddle", "energy_eV": 0.35, "lengths_Å": {"H141–O125": 1.17, "Ga93–N133": 2.0, "N133–H141": 1.28, "Ga93–O125": 2.82}, "angles_deg": {"N133–H141–O125": 167, "Ga93–O125–H141": 50, "H141–N133–Ga93": 84, "O125–Ga93–N133": 58}, "imaginary_wavenumber_per_cm": 431, "bonded_neighbours_Å": {"Ga93": "N81 1.94, N80 1.96, N77 1.96, N133 2.00", "O125": "H126 1.00, H141 1.17, Ga92 2.09", "N133": "H140 1.02, H141 1.28, C134 1.42, Ga93 2.00", "H141": "O125 1.17, N133 1.28"}, "bader_charges_e": {"Ga93": 1.69, "O125": -1.33, "N133": -1.32, "H141": 0.58}, "gap_eV": {"r²SCAN+rVV10": 2.44, "HSE06-D3(BJ)": 3.05}, "dipole_e_Å": -1.08, "other_bonds_since_the_reactants": "Ga92–O125, O111–H123 and O129–H130 formed, and O120–H130 and O122–H123 parted"}, {"state": "the path's end", "is": "a minimum", "energy_eV": -0.29, "lengths_Å": {"H141–O125": 0.96, "Ga93–N133": 1.89, "N133–H141": 2.95, "Ga93–O125": 4.54}, "bonded_neighbours_Å": {"Ga93": "N133 1.89, N77 1.97, N80 1.97, N81 1.98", "O125": "H141 0.96, H126 0.99", "N133": "H140 1.02, C134 1.39, Ga93 1.89", "H141": "O125 0.96"}, "bader_charges_e": {"Ga93": 1.69, "O125": -1.22, "N133": -1.34, "H141": 0.58}, "gap_eV": {"r²SCAN+rVV10": 1.65, "HSE06-D3(BJ)": 2.22}, "dipole_e_Å": -1.32, "other_bonds_since_the_reactants": "O111–H123 and O129–H130 formed, and O120–H130 and O122–H123 parted"}, {"state": "the surface after the step", "is": "a minimum", "lengths_Å": {"Ga93–N133": 1.88}, "bonded_neighbours_Å": {"Ga93": "N133 1.88, N80 1.97, N77 1.97, N81 1.98", "N133": "H140 1.02, C134 1.39, Ga93 1.88"}, "bader_charges_e": {"Ga93": 1.69, "N133": -1.33}, "gap_eV": {"r²SCAN+rVV10": 1.57, "HSE06-D3(BJ)": 2.15}, "band_edges_from_the_vacuum_eV": {"r²SCAN+rVV10": {"highest_filled": -5.13, "lowest_empty": -3.56}, "HSE06-D3(BJ)": {"highest_filled": -5.57, "lowest_empty": -3.43}}, "dipole_e_Å": -1.26, "other_bonds_since_the_reactants": "O111–H123 and O129–H130 formed, and O120–H130 and O122–H123 parted"}, {"state": "the leaving gas", "is": "a molecule of H₂O", "lengths_Å": {"H141–O125": 0.96}, "bonded_neighbours_Å": {"O125": "H141 0.96, H126 0.96", "H141": "O125 0.96"}, "bader_charges_e": {"O125": -1.14, "H141": 0.57}, "homo_lumo_gap_eV": {"r²SCAN+rVV10": 7.22, "HSE06-D3(BJ)": 7.97}}], "vibrations_at_its_top": {"method": "r²SCAN+rVV10, harmonic, with imaginary wavenumbers written as negative", "moving_atoms": "C6H15NO6", "zero_point_energy_less_the_reactants_eV": 0.01, "wavenumbers_per_cm": [3702, 3654, 3650, 3323, 3208, 3202, 3183, 3161, 3153, 3099, 2925, 2873, 2864, 2467, 1694, 1636, 1636, 1621, 1527, 1514, 1512, 1468, 1418, 1370, 1295, 1266, 1235, 1205, 1179, 1159, 1126, 1116, 1103, 1054, 1040, 1021, 1005, 995, 985, 970, 961, 934, 907, 868, 858, 846, 817, 780, 779, 730, 718, 672, 654, 631, 627, 618, 550, 547, 535, 524, 484, 452, 437, 431, 404, 353, 328, 302, 270, 253, 236, 229, 220, 209, 201, 190, 166, 150, 139, 120, 102, 55, 41, -430]}, "positions_Å": {"the saddle": "N77 0.93 7.93 14.81; N80 3.66 9.54 14.87; N81 0.90 11.14 14.77; Ga92 4.53 7.92 15.64; Ga93 1.79 9.57 15.48; O125 3.17 7.83 17.22; H126 2.79 6.95 17.48; N133 1.39 9.48 17.44; C134 1.68 10.28 18.57; C135 3.00 10.40 19.01; C136 3.31 11.18 20.12; C137 2.30 11.82 20.84; C138 0.98 11.64 20.45; C139 0.67 10.87 19.33; H140 0.43 9.12 17.50; H141 2.27 8.55 17.43; H142 3.79 9.89 18.48; H143 4.34 11.27 20.44; H144 2.55 12.42 21.71; H145 0.18 12.10 21.02; H146 -0.36 10.74 19.03", "the surface after the step": "N77 0.91 7.92 14.79; N80 3.66 9.54 14.84; N81 0.92 11.12 14.79; Ga93 1.82 9.51 15.52; N133 1.45 9.36 17.36; C134 1.87 10.05 18.49; C135 3.22 10.06 18.88; C136 3.64 10.77 20.00; C137 2.73 11.47 20.78; C138 1.38 11.42 20.45; C139 0.95 10.73 19.32; H140 0.46 9.12 17.46; H142 3.93 9.48 18.30; H143 4.69 10.76 20.26; H144 3.07 12.02 21.66; H145 0.65 11.93 21.06; H146 -0.10 10.70 19.06"}, "notes_on_the_results": {"doubts": ["By the path's start, O111–H123 formed, and O120–H130 and O122–H123 parted too. The energies include that."]}}], "rates": {"about": "Rates are by transition-state theory, from each named method's energies on r²SCAN+rVV10's structures, with a value for each temperature. The spread is the range of the methods' logarithms. rev-vdW-DF2 and optB88-vdW are close kin, so their agreement shows little. Gases are ideal, with their translation, rigid rotation, symmetry number and spin. Calculated vibrations are r²SCAN+rVV10's harmonic ones, of the whole molecule and of the surface's light atoms that it engages. A small imaginary one counts as real, and any under 50 cm⁻¹ is raised to that. Every site is taken to cover 0.2 nm², to match the calculated one, to ignore its neighbours and to trap each molecule that strikes it while it's empty. Desorption follows from that by detailed balance. “At once” marks a constant over kT/h, about 10¹³ s⁻¹, where this theory fails and no spread is given. A reaction's rate is how fast an unreacted site is converted for good, if that were its only reaction. A product can fall back until its by-product leaves, or until a further step uses it up, which is assumed to take a second. Only the time that a site spends unreacted is counted, so a rate can exceed that step's. The rate includes the wait for a molecule, so it can't exceed the collisions, and methods that all reach that limit may still differ on the barrier. Tunnelling, other conformers and a weakly bound molecule's free gliding are left out, so the spread isn't the whole error. These are single steps on an ideal face, and not rates of growth.", "celsius": [150, 250, 350, 450], "gas_pressure_Pa": 10, "log10_collisions_with_a_site_per_second": [4.4, 4.4, 4.3, 4.3], "the_whole_molecule": {"vibrations": "calculated", "entropy_of_adsorption_J_per_mol_K_at_250_C_and_1_bar": -178, "desorption": {"log10_prefactor_per_second_at_250_C": 17.5, "arrhenius_activation_energy_eV_at_250_C": {"r²SCAN+rVV10": 0.64, "rev-vdW-DF2": 0.57, "optB88-vdW": 0.72, "HSE06-D3(BJ)": 0.66, "ωB97M-V": 0.62}, "log10_rate_constant_per_second": {"r²SCAN+rVV10": [9.8, 11.3, 12.3, 13.0], "rev-vdW-DF2": [10.7, 12.0, 12.9, "at once"], "optB88-vdW": [8.8, 10.5, 11.6, 12.4], "HSE06-D3(BJ)": [9.6, 11.1, 12.1, 12.8], "ωB97M-V": [10.1, 11.5, 12.5, 13.1], "spread": [1.9, 1.5, 1.3, null]}}, "log10_share_of_sites_taken_if_it_did_not_react": {"r²SCAN+rVV10": [-5.4, -6.9, -7.9, -8.7], "rev-vdW-DF2": [-6.3, -7.6, -8.5, -9.2], "optB88-vdW": [-4.4, -6.1, -7.3, -8.1], "HSE06-D3(BJ)": [-5.1, -6.7, -7.8, -8.5], "ωB97M-V": [-5.7, -7.1, -8.1, -8.8], "spread": [1.9, 1.5, 1.2, 1.1]}}, "reactions": [{"equation": "OH* + aniline → NHPh* + H₂O", "vibrations": "calculated", "over_its_transition_state_from_the_bound_molecule": {"log10_prefactor_per_second_at_250_C": 10.0, "arrhenius_activation_energy_eV_at_250_C": {"r²SCAN+rVV10": 0.99, "rev-vdW-DF2": 1.09, "optB88-vdW": 1.17, "HSE06-D3(BJ)": 1.0, "ωB97M-V": 1.16}, "log10_rate_constant_per_second": {"r²SCAN+rVV10": [-1.7, 0.5, 2.0, 3.1], "rev-vdW-DF2": [-2.9, -0.5, 1.2, 2.4], "optB88-vdW": [-3.9, -1.2, 0.6, 1.9], "HSE06-D3(BJ)": [-1.9, 0.4, 1.9, 3.0], "ωB97M-V": [-3.8, -1.2, 0.6, 1.9], "spread": [2.2, 1.7, 1.4, 1.2]}}, "log10_reverse_rate_constant_per_second": {"r²SCAN+rVV10": [5.0, 6.3, 7.1, 7.7], "rev-vdW-DF2": [4.2, 5.6, 6.6, 7.2], "optB88-vdW": [3.8, 5.2, 6.2, 6.9], "HSE06-D3(BJ)": [3.9, 5.4, 6.3, 7.0], "ωB97M-V": [3.5, 5.0, 6.0, 6.8], "spread": [1.5, 1.3, 1.1, 0.9]}, "desorption_of_its_by_product": {"log10_prefactor_per_second_at_250_C": 16.6, "arrhenius_activation_energy_eV_at_250_C": {"r²SCAN+rVV10": 0.68, "rev-vdW-DF2": 0.6, "optB88-vdW": 0.64, "HSE06-D3(BJ)": 0.63, "ωB97M-V": 0.6}, "log10_rate_constant_per_second": {"r²SCAN+rVV10": [8.4, 10.0, 11.0, 11.8], "rev-vdW-DF2": [9.4, 10.8, 11.7, 12.3], "optB88-vdW": [9.0, 10.4, 11.4, 12.1], "HSE06-D3(BJ)": [9.0, 10.5, 11.4, 12.1], "ωB97M-V": [9.4, 10.8, 11.7, 12.3], "spread": [1.0, 0.8, 0.7, 0.5]}}, "log10_chance_that_a_colliding_molecule_reacts_before_it_leaves": {"r²SCAN+rVV10": [-11.6, -10.8, -10.2], "rev-vdW-DF2": [-13.6, -12.5, -11.6, -11.0], "optB88-vdW": [-12.7, -11.7, -11.0, -10.5], "HSE06-D3(BJ)": [-11.5, -10.7, -10.2], "ωB97M-V": [-13.9, -12.7, -11.8, -11.2]}, "log10_rate_per_site_per_second": {"r²SCAN+rVV10": [-7.1, -6.4, -5.9], "rev-vdW-DF2": [-9.2, -8.1, -7.3, -6.7], "optB88-vdW": [-8.3, -7.3, -6.7, -6.2], "HSE06-D3(BJ)": [-7.1, -6.3, -5.8], "ωB97M-V": [-9.5, -8.3, -7.5, -6.9]}}]}, "run_times": ["placing of the adsorbate's starts, by geometry alone: 5 s on 4 vCPUs (AMD EPYC).", "relaxations with a learned potential, and not DFT, 2 runs (146 atoms): 3 to 62 s each on one shared H100.", "anneals by molecular dynamics, and relaxations with a learned potential, and not DFT, 2 runs (143 to 146 atoms): 20 to 56 s each on one shared H100.", "search for poses with the learned potential PET-MAD-S 1.6.0 and D3 (146 atoms): 2,114 s on 16 vCPUs (AMD EPYC).", "r²SCAN+rVV10 relaxation, with the learned potential PET-MAD choosing the steps, 10 runs (132 to 146 atoms): 92 to 449 s each on 16 vCPUs (AMD EPYC, Intel Xeon).", "r²SCAN+rVV10 single point, with a search for lower electronic states, 8 runs (132 to 146 atoms): 149 to 916 s each on 16 vCPUs (AMD EPYC, Intel Xeon).", "r²SCAN+rVV10 relaxation of a molecule in the DFT code, with the learned potential PET-MAD choosing the steps, 2 runs (3 to 14 atoms): 16 to 25 s each on 8 vCPUs (AMD EPYC).", "r²SCAN+rVV10 single point of a molecule in the DFT code, with a search for lower electronic states, 4 runs (3 to 14 atoms): 18 to 223 s each on 8 vCPUs (AMD EPYC, Intel Xeon).", "search for the step's paths with the learned potential PET-MAD and D3(BJ) (146 atoms): 9,451 s on 16 vCPUs (AMD EPYC).", "first guesses at the step's saddles with the learned potential PET-MAD and D3(BJ) (146 atoms): 714 s on 16 vCPUs (AMD EPYC).", "searches for saddles and their ends with a learned potential, and not DFT, 3 runs (146 atoms): 39 to 1,058 s each on one shared H100.", "turning groups about their bonds, with no energies: 5 s on 4 vCPUs (AMD EPYC).", "checks of the proposed structures with the learned potential PET-MAD and D3(BJ) (146 atoms): 659 s on 8 vCPUs (AMD EPYC).", "r²SCAN+rVV10 search for saddles and their ends in the DFT code, with the learned potential PET-MAD choosing the steps (146 atoms): 1,414 s on 32 vCPUs (Intel Xeon).", "rev-vdW-DF2 single point of a molecule in the DFT code, with a search for lower electronic states, 2 runs (3 to 14 atoms): 12 to 20 s each on 8 vCPUs (AMD EPYC).", "optB88-vdW single point of a molecule in the DFT code, with a search for lower electronic states, 2 runs (3 to 14 atoms): 11 to 19 s each on 8 vCPUs (AMD EPYC).", "HSE06-D3(BJ) single point of a molecule in the DFT code, with a search for lower electronic states, 2 runs (3 to 14 atoms): 13 to 25 s each on 8 vCPUs (AMD EPYC).", "ωB97M-V single point of a molecule in the DFT code, with a search for lower electronic states, 2 runs (3 to 14 atoms): 42 to 59 s each on 8 vCPUs (AMD EPYC).", "rev-vdW-DF2 single point, with a search for lower electronic states, 2 runs (132 to 146 atoms): 128 to 359 s each on 16 vCPUs (AMD EPYC, Intel Xeon).", "optB88-vdW single point, with a search for lower electronic states, 2 runs (132 to 146 atoms): 126 to 374 s each on 16 vCPUs (AMD EPYC, Intel Xeon).", "HSE06-D3(BJ) single point, with a search for lower electronic states, 2 runs (132 to 146 atoms): 1,600 to 2,560 s each on 16 vCPUs (Intel Xeon).", "a run of the DFT code that needed more memory, 3 runs (132 to 146 atoms): 1,767 to 4,170 s each on 16 vCPUs (AMD EPYC, Intel Xeon).", "ωB97M-V single point, with a search for lower electronic states, 2 runs (132 to 146 atoms): 1,571 to 3,430 s each on 32 vCPUs (AMD EPYC).", "r²SCAN+rVV10 single point, with a search for lower electronic states, 2 runs (132 to 146 atoms): 251 to 325 s each on 32 vCPUs (AMD EPYC).", "rev-vdW-DF2 single points on 4 structures in the DFT code, with a search for lower electronic states (146 atoms): 1,282 s on 16 vCPUs (Intel Xeon).", "optB88-vdW single points on 4 structures in the DFT code, with a search for lower electronic states (146 atoms): 1,299 s on 16 vCPUs (Intel Xeon).", "HSE06-D3(BJ) single points on 4 structures in the DFT code, with a search for lower electronic states (146 atoms): 9,534 s on 16 vCPUs (Intel Xeon).", "ωB97M-V single points on 4 structures in the DFT code, with a search for lower electronic states (146 atoms): 18,773 s on 32 vCPUs (Intel Xeon).", "r²SCAN+rVV10 single points on 4 structures in the DFT code, with a search for lower electronic states (146 atoms): 3,031 s on 32 vCPUs (Intel Xeon).", "r²SCAN+rVV10 force constants by finite differences in the DFT code, 10 runs (132 to 146 atoms): 857 to 7,049 s each on 16 vCPUs (AMD EPYC, Intel Xeon).", "r²SCAN+rVV10 force constants by finite differences in the DFT code, 2 runs (3 to 14 atoms): 373 to 509 s each on 8 vCPUs (AMD EPYC, Intel Xeon).", "r²SCAN+rVV10 search for saddles and their ends in the DFT code, with the learned potential PET-MAD choosing the steps (146 atoms): 2,574 s on 16 vCPUs (Intel Xeon)."]}